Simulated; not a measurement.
{"material": "amorphous SiO₂/largely crystalline HfO₂ with an oxide layer of 75% Al and 25% Te", "family": "dipole layers between amorphous silica and largely crystalline hafnia", "design": {"dopant": "Al", "codopant": "Te", "share": 25}, "added_cations_1e14_per_cm2": {"Al": 5.44, "Te": 1.81}, "method": "Learned potentials made this structure. NEP89 quenched the two films, and PET-MAD relaxed them, and then, with every mass set to 25 u, melted the middle of the stack at 5000 K, held it at 3200 K for 4.5 ps, cooled it to 1400 K in 9 ps and then to 100 K, and relaxed it. r²SCAN at 500 eV (PAW, Γ point, dipole correction) then relaxed it for up to 12 steps, towards 0.12 eV/Å. Atoms tagged 0 stayed where the potentials put them, and those tagged 2 moved as one body. The undoped stacks' and crystalline oxides' values were calculated beforehand in the DFT code, with the same PAW files. A threshold shift is the vacuum step of a blank, which is the same stack with a layer of HfO₂, less this stack's.", "check_against_measurements": "This method missed its check: for six elements, differences between mean shifts were 0.32 V off, where 0.25 was allowed and predicting no change gives 0.44. That supports a large change's direction, and not its size. The other quantities are unchecked. Measured with Al alone, in other stacks: +40 mV for each 10¹⁴/cm² (Suarez-Segovia et al., IEEE Electron Device Letters), and +0.12 V for 0.56 nm of its oxide (Zheng et al., IEEE Transactions on Electron Devices, 2022). No measured shift was compared for Te.", "limits": "There is no silicon channel, gate metal or fixed charge, and the layer was put at the interface by hand. The potentials have no explicit long-range electrostatics. PET-MAD's energies favour large dipoles more than r²SCAN's do, so it probably exaggerates differences between layers. The slab's free faces can set its gap. The melt's height is fixed by an assumed volume for each oxide, which the added thickness mostly repeats.", "note": "This is one small glass. Its step scatters from glass to glass by 0.6 to 1.2 V, depending on the layer, so only the mean of many is a prediction. A state's shares are as the DFT code divides it among the atoms, and another division would give other shares.", "zero_of_the_shifts": "The blank only adds HfO₂ to HfO₂, which should shift nothing, yet its vacuum step lies 0.26 ± 0.05 V from that of the stack with no layer, for an unknown cause. So the zero of these shifts is unsure by about that much, and those from the blank were mostly more negative than the measured ones. This layer's mean shift is negative from the blank and positive from the stack with no layer, so the calculation doesn't show which way it moves a threshold.", "threshold_shift_of_all_cells_V": {"mean": -0.056, "standard_error": 0.079, "cells": 127, "mean_from_the_stack_with_no_layer": 0.21}, "r2SCAN": {"vacuum_step_hafnia_less_silica_eV": -0.983, "slab_gap_eV": 3.917, "highest_filled_state_shares": {"O": 0.95, "Si": 0.0, "Hf": 0.05, "Al": 0.0, "Te": 0.0}, "lowest_empty_state_shares": {"O": 0.43, "Si": 0.0, "Hf": 0.17, "Al": 0.0, "Te": 0.4}, "threshold_shift_V": 0.033, "largest_force_left_eV_per_angstrom": 0.083, "dopants": {"Al": {"effective_coordination_number": 4.44, "oxygen_bond_angstrom": 1.803, "share_of_its_oxygens_on_Si": 0.54, "share_of_its_oxygens_on_Hf": 0.67}, "Te": {"effective_coordination_number": 3.32, "oxygen_bond_angstrom": 1.937, "share_of_its_oxygens_on_Si": 0.14, "share_of_its_oxygens_on_Hf": 0.86}}, "Si_O_Si_bridges": 39, "oxygens_on_one_Si": 18, "O_O_bonds": 0}, "structure_from_the_learned_potentials": {"cell_angstrom": [10.5, 10.5, 29.0], "elements": "O O O O Si O O Si O O O Si O O Si O O Si O O O O O O O O O O Si O Si O Si O O Si O Si O O O O Si O Si O O Si O O Si Si Si O O Si O O O O O Si Si O Si Si O Si Si Si O O O O O O O O O O Hf Hf Hf Hf Hf O Hf O O Hf Hf O O O O O O O O Hf O O O Hf Hf O Hf O O Hf Hf O Hf O O Hf O O O O O O Hf O O Hf Hf Hf O O Hf Hf Hf O Hf O O O O O O O O O O O Al O O Al O Al O Al O Al O Te O O O Te O O Al", "tags": "010000101011000010001100101101100111011101101010101010001111111000110110212121212221211122121222221122121221111222212111122112112111222211111221111111111111111111111", "positions_angstrom": [[1.927, 1.31, 7.723], [0.834, 7.731, 13.959], [3.949, 4.829, 5.951], [0.362, 1.265, 5.602], [1.901, 1.433, 6.09], [4.692, 8.739, 5.467], [6.507, 4.869, 10.473], [2.369, 4.428, 6.081], [1.474, 1.466, 12.646], [0.579, 6.617, 7.525], [1.117, 6.037, 11.825], [8.293, 7.527, 16.454], [9.398, 4.539, 7.302], [5.057, 4.369, 8.152], [8.849, 8.543, 6.147], [2.846, 0.21, 5.575], [0.716, 9.336, 11.867], [0.757, 1.27, 8.839], [10.086, 7.746, 5.426], [2.122, 8.178, 5.946], [0.488, 10.264, 14.248], [7.833, 6.732, 9.495], [7.41, 8.107, 5.514], [7.438, 3.297, 8.528], [5.468, 2.59, 10.168], [5.612, 6.641, 6.761], [5.781, 0.446, 11.854], [2.293, 8.11, 10.087], [5.364, 5.053, 6.721], [8.959, 5.73, 11.533], [6.876, 3.967, 13.977], [6.166, 9.104, 7.585], [8.04, 3.655, 7.051], [6.724, 5.321, 13.168], [0.089, 5.06, 9.613], [8.672, 8.076, 9.303], [9.86, 1.13, 8.034], [1.832, 0.71, 14.044], [3.382, 1.179, 10.894], [1.045, 2.206, 10.109], [2.357, 2.89, 5.528], [8.143, 9.288, 10.218], [7.447, 6.071, 10.974], [6.804, 4.389, 6.24], [2.155, 2.155, 11.348], [1.598, 4.3, 7.537], [6.903, 7.339, 11.829], [5.981, 8.136, 6.278], [2.938, 5.802, 13.862], [1.528, 5.65, 5.327], [4.959, 1.122, 10.566], [9.491, 1.085, 6.447], [6.097, 3.81, 9.324], [8.904, 10.156, 5.995], [3.611, 9.394, 7.773], [0.962, 7.053, 6.008], [6.15, 8.583, 13.732], [10.218, 7.69, 10.074], [4.828, 8.191, 9.9], [0.781, 10.189, 9.413], [2.636, 3.59, 11.752], [0.084, 8.967, 13.33], [3.64, 7.621, 10.908], [8.875, 8.168, 7.721], [4.966, 9.235, 8.664], [0.256, 5.11, 8.04], [3.748, 6.043, 11.05], [10.385, 6.046, 10.867], [3.306, 9.262, 6.174], [0.956, 8.922, 10.353], [5.268, 0.17, 9.328], [8.444, 2.309, 6.227], [2.555, 6.602, 23.611], [0.387, 0.158, 17.785], [2.551, 1.353, 23.614], [3.275, 7.983, 15.288], [6.053, 9.042, 23.67], [9.486, 0.276, 19.961], [4.3, 1.392, 21.66], [5.389, 6.316, 15.284], [9.554, 5.231, 22.14], [4.303, 2.646, 23.244], [0.804, 7.894, 23.242], [0.72, 1.278, 19.318], [7.802, 7.895, 23.241], [10.161, 2.768, 18.29], [0.907, 6.537, 19.341], [0.455, 8.383, 19.39], [7.802, 1.395, 21.659], [0.803, 2.644, 23.243], [9.554, 9.253, 18.282], [2.554, 9.043, 23.673], [6.108, 5.561, 19.971], [0.805, 4.116, 21.854], [0.799, 1.394, 21.658], [2.553, 3.794, 23.671], [9.552, 6.599, 23.612], [7.8, 6.645, 21.657], [7.959, 6.698, 15.145], [1.233, 2.951, 16.644], [6.051, 6.602, 23.612], [9.553, 3.79, 23.665], [9.641, 5.612, 19.902], [2.555, 10.481, 22.145], [7.665, 1.192, 19.588], [6.053, 1.353, 23.614], [6.053, 5.231, 22.141], [5.784, 2.92, 13.467], [7.664, 0.091, 17.9], [8.438, 3.314, 17.11], [5.989, 9.164, 18.467], [7.803, 9.368, 21.854], [6.053, 10.482, 22.144], [9.554, 9.039, 23.665], [6.054, 3.793, 23.669], [7.852, 6.41, 19.356], [4.301, 6.643, 21.655], [6.025, 0.506, 14.85], [9.974, 3.355, 15.699], [2.543, 0.386, 19.99], [8.558, 9.12, 16.188], [4.303, 4.116, 21.854], [4.303, 7.893, 23.242], [8.29, 1.479, 15.765], [6.937, 4.065, 15.637], [7.803, 2.646, 23.242], [4.696, 9.377, 14.842], [4.211, 6.144, 19.303], [4.303, 9.366, 21.855], [4.638, 8.009, 19.171], [7.411, 9.293, 12.107], [3.428, 6.045, 16.083], [9.555, 10.481, 22.142], [0.807, 9.367, 21.855], [2.553, 5.231, 22.142], [7.802, 4.118, 21.853], [6.042, 0.144, 20.024], [7.844, 8.447, 19.341], [7.18, 2.678, 18.522], [7.986, 0.787, 13.08], [4.829, 5.346, 17.512], [9.553, 1.349, 23.615], [0.802, 6.642, 21.657], [2.483, 5.416, 20.084], [9.005, 8.783, 13.094], [3.266, 0.019, 14.06], [7.272, 10.46, 16.09], [3.502, 8.236, 12.42], [9.523, 7.25, 17.517], [2.526, 7.505, 13.719], [2.259, 4.465, 16.21], [6.399, 5.582, 16.606], [8.373, 3.41, 13.529], [6.28, 1.308, 13.338], [2.49, 6.605, 17.9], [2.686, 5.23, 12.185], [5.853, 9.296, 16.482], [9.318, 1.917, 14.17], [2.322, 2.266, 18.326], [7.863, 5.082, 17.713], [4.451, 0.223, 17.969], [3.946, 1.477, 19.222], [6.924, 7.233, 17.436], [1.75, 1.722, 15.281], [6.56, 6.842, 13.984]]}, "structure_after_r2SCAN": {"cell_angstrom": [10.5, 10.5, 29.0], "elements": "O O O O Si O O Si O O O Si O O Si O O Si O O O O O O O O O O Si O Si O Si O O Si O Si O O O O Si O Si O O Si O O Si Si Si O O Si O O O O O Si Si O Si Si O Si Si Si O O O O O O O O O O Hf Hf Hf Hf Hf O Hf O O Hf Hf O O O O O O O O Hf O O O Hf Hf O Hf O O Hf Hf O Hf O O Hf O O O O O O Hf O O Hf Hf Hf O O Hf Hf Hf O Hf O O O O O O O O O O O Al O O Al O Al O Al O Al O Te O O O Te O O Al", "tags": "010000101011000010001100101101100111011101101010101010001111111000110110212121212221211122121222221122121221111222212111122112112111222211111221111111111111111111111", "positions_angstrom": [[1.927, 1.31, 7.723], [0.623, 7.825, 13.917], [3.949, 4.829, 5.951], [0.362, 1.265, 5.602], [1.901, 1.433, 6.09], [4.692, 8.739, 5.467], [6.537, 4.899, 10.449], [2.369, 4.428, 6.081], [1.321, 1.583, 12.49], [0.579, 6.617, 7.525], [1.135, 6.182, 11.748], [8.157, 7.803, 16.199], [9.398, 4.539, 7.302], [5.057, 4.369, 8.152], [8.849, 8.543, 6.147], [2.846, 0.21, 5.575], [0.775, 9.371, 11.862], [0.757, 1.27, 8.839], [10.086, 7.746, 5.426], [2.122, 8.178, 5.946], [0.469, 10.412, 14.205], [7.804, 6.789, 9.586], [7.41, 8.107, 5.514], [7.438, 3.297, 8.528], [5.419, 2.644, 10.123], [5.612, 6.641, 6.761], [5.598, 0.549, 11.767], [2.293, 8.137, 10.046], [5.364, 5.053, 6.721], [8.969, 5.832, 11.585], [6.76, 4.164, 13.729], [6.166, 9.104, 7.585], [8.04, 3.655, 7.051], [6.688, 5.524, 12.885], [0.051, 5.119, 9.615], [8.616, 8.123, 9.3], [9.86, 1.13, 8.034], [1.74, 0.913, 13.911], [3.254, 1.275, 10.723], [0.945, 2.323, 10.023], [2.357, 2.89, 5.528], [8.096, 9.404, 10.117], [7.402, 6.112, 11.105], [6.804, 4.389, 6.24], [2.064, 2.266, 11.234], [1.598, 4.3, 7.537], [6.914, 7.527, 11.825], [5.981, 8.136, 6.278], [2.801, 5.918, 13.782], [1.528, 5.65, 5.327], [4.84, 1.195, 10.448], [9.491, 1.085, 6.447], [6.11, 3.848, 9.314], [8.904, 10.156, 5.995], [3.611, 9.394, 7.773], [0.962, 7.053, 6.008], [6.107, 8.884, 13.565], [10.188, 7.766, 10.073], [4.847, 8.246, 9.931], [0.796, 10.225, 9.431], [2.59, 3.677, 11.663], [0.007, 9.137, 13.29], [3.63, 7.684, 10.893], [8.875, 8.168, 7.721], [4.966, 9.235, 8.664], [0.256, 5.11, 8.04], [3.785, 6.114, 11.055], [10.352, 6.139, 10.844], [3.306, 9.262, 6.174], [0.956, 8.946, 10.345], [5.22, 0.215, 9.256], [8.444, 2.309, 6.227], [2.344, 6.926, 23.362], [0.172, 0.504, 17.538], [2.34, 1.677, 23.365], [3.057, 8.187, 15.118], [5.842, 9.366, 23.421], [9.284, 0.589, 19.709], [4.089, 1.716, 21.411], [5.27, 6.61, 14.971], [9.343, 5.555, 21.891], [4.093, 2.969, 22.995], [0.594, 8.218, 22.992], [0.517, 1.597, 19.092], [7.591, 8.219, 22.992], [9.985, 3.1, 18.049], [0.709, 6.856, 19.087], [0.28, 8.709, 19.136], [7.592, 1.719, 21.41], [0.593, 2.968, 22.993], [9.374, 9.56, 18.036], [2.343, 9.367, 23.424], [5.917, 5.844, 19.724], [0.594, 4.44, 21.604], [0.588, 1.718, 21.409], [2.343, 4.118, 23.422], [9.341, 6.923, 23.363], [7.59, 6.968, 21.408], [7.851, 6.957, 14.892], [1.043, 3.208, 16.42], [5.841, 6.925, 23.362], [9.343, 4.114, 23.416], [9.443, 5.934, 19.651], [2.345, 10.805, 21.896], [7.457, 1.488, 19.343], [5.842, 1.676, 23.365], [5.842, 5.555, 21.892], [5.626, 3.153, 13.255], [7.436, 0.383, 17.664], [8.26, 3.594, 16.873], [5.787, 9.465, 18.249], [7.592, 9.692, 21.605], [5.842, 10.805, 21.895], [9.343, 9.363, 23.416], [5.843, 4.117, 23.419], [7.651, 6.702, 19.102], [4.09, 6.966, 21.406], [5.763, 0.756, 14.707], [9.788, 3.533, 15.425], [2.34, 0.712, 19.742], [8.361, 9.408, 15.955], [4.092, 4.44, 21.605], [4.092, 8.217, 22.993], [8.054, 1.735, 15.547], [6.797, 4.351, 15.368], [7.593, 2.969, 22.993], [4.528, 9.505, 14.601], [4.019, 6.43, 19.072], [4.092, 9.69, 21.606], [4.482, 8.28, 18.962], [7.34, 9.557, 11.981], [3.262, 6.285, 15.908], [9.344, 10.805, 21.893], [0.596, 9.691, 21.606], [2.343, 5.554, 21.892], [7.592, 4.441, 21.604], [5.84, 0.448, 19.788], [7.664, 8.742, 19.085], [7.002, 2.974, 18.274], [7.769, 1.009, 12.934], [4.697, 5.646, 17.259], [9.343, 1.673, 23.365], [0.591, 6.966, 21.408], [2.273, 5.717, 19.837], [8.944, 9.12, 12.975], [3.181, 0.247, 13.856], [7.034, 10.709, 15.872], [3.449, 8.324, 12.396], [9.39, 7.548, 17.261], [2.308, 7.601, 13.58], [1.971, 4.799, 16.12], [6.256, 5.888, 16.32], [8.234, 3.575, 13.281], [6.049, 1.51, 13.194], [2.358, 6.93, 17.69], [2.66, 5.306, 12.118], [5.634, 9.507, 16.275], [9.139, 2.104, 13.995], [2.131, 2.577, 18.101], [7.704, 5.361, 17.458], [4.242, 0.5, 17.757], [3.748, 1.786, 18.968], [6.79, 7.501, 17.167], [1.694, 2.023, 15.061], [6.488, 7.112, 13.691]]}, "run_times": ["melt and quench of 2 cells with the learned potential PET-MAD, 64 runs (165 atoms): 1,908 to 4,987 s each on 4 vCPUs (AMD EPYC, Intel Xeon).", "r²SCAN relaxation, 128 runs (165 atoms): 108 to 736 s each on 16 vCPUs (AMD EPYC, Intel Xeon).", "HSE06 single point, 4 runs (165 atoms): 373 to 729 s each on 16 vCPUs (AMD EPYC, Intel Xeon)."]}